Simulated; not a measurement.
{"formula": "Sr3Fe2RhO9", "space_group": "P-3m1", "property": "magnetic ground state among collinear orders", "method": {"name": "r²SCAN+U (U = 2.5 eV on Fe)", "program": "dft", "known_error": "On oxides and halides with a U in our tests, it told rightly whether a magnet has a net moment or is an antiferromagnet in 158 of 184, missed measured ordered moments by 0.3 μB on average, and gave an order to 10 of 11 that really have none. Its competing phases and elements may have used any of our builds. Put on one zero, their energies agreed within 0.13 meV per atom in nine of ten, but about one magnetic run in fifty ended in another state."}, "notes": ["The moments are spins alone, and a site's is that within a sphere whose radius is about 0.4 of its atom's shortest bond. That holds only a third to three quarters of a 4d or 5d ion's spin.", "A label such as O2 counts that element's sites, in the structure's order."], "caution": "Some of these results are doubtful; see the notes after them.", "values": {"magnetic_order": "antiferromagnetic", "kind_of_order_is_decided_in_this_method": true, "net_moment_μB_per_formula_unit": 0.0, "site_moments_μB": {"Fe": [3.79, -3.79], "Rh": [1.31, -1.31], "O2": [0.24, -0.24]}, "list_of_orders": [{"order": "parallel spins (1.0 μB on Rh)", "energy_meV_per_magnetic_atom": 0}, {"order": "spins opposed in none of the Fe–Fe pairs at 3.86 Å and half of the Fe–Rh pairs at 3.92 Å (0.9 μB on Rh)", "energy_meV_per_magnetic_atom": 31}, {"order": "spins opposed in 1/6 of the Fe–Fe pairs at 3.86 Å and 1/6 of the Fe–Rh pairs at 3.92 Å (1.0 μB on Rh)", "energy_meV_per_magnetic_atom": 34}, {"order": "Fe opposed to Rh (spins opposed in none of the Fe–Fe pairs at 3.86 Å and all of the Fe–Rh pairs at 3.92 Å) (0.7 μB on Rh)", "energy_meV_per_magnetic_atom": 62}, {"order": "the ground state's order (spins opposed in all of the Fe–Fe pairs at 3.86 Å and none of the Fe–Rh pairs at 3.92 Å)", "energy_meV_per_magnetic_atom": 79}, {"order": "spins opposed in all of the Fe–Fe pairs at 3.86 Å and all of the Fe–Rh pairs at 3.92 Å (1.0 μB on Rh)", "energy_meV_per_magnetic_atom": 149}]}, "structure": {"cell": {"a": 5.558, "c": 6.814}, "sites": [["Sr", "1a", 0, 0, 0], ["Sr", "2d", "1/3", "2/3", 0.3305], ["Fe", "2d", "1/3", "2/3", 0.8491], ["Rh", "1b", 0, 0, 0.5], ["O", "3e", 0.5, 0, 0], ["O", "6i", 0.1639, 0.8361, 0.6618]], "relaxed_in": "r²SCAN+U (U = 2.5 eV on Fe)", "starting_structure": "a calculated one from the Alexandria database"}, "ground_state": {"method": "r²SCAN+U", "program": "dft", "energy_above_hull_meV_per_atom": 13}, "notes_on_the_results": {"notes": ["By their coarse meshes of k-points, the list's energies can be several meV off.", "Spins are opposed in all of the Fe–Fe pairs at 3.81 Å and in none of the Fe–Rh pairs at 3.99 Å. The spins form (001) layers 2.1 to 2.4 Å apart, three up and three down. The pairs that O bridges at over 140° are Fe–O–Fe at 3.81 Å (180°), all opposed; and Fe–O–Rh at 3.99 Å (177°), all parallel.", "This is the lowest state found from 12 collinear starts. The list's distances and energies, per Fe or Rh atom, are from rougher runs with fewer k-points, on the structure relaxed from parallel spins. With the two compared states relaxed and with the full k-points, this state lies 3.9 meV per Fe or Rh atom below parallel spins. The list leaves out further states, from +50 up.", "This order ends lower than in the list, after a relaxation that shifts atoms by up to 0.07 Å.", "The electrons with a U may settle in several states, and this is the lowest that a search found in this cell.", "The crystal has moments on Rh, which has no U, and in our tests on such compounds so narrow a gap in r²SCAN+U was typically a seventh of HSE06's.", "The ground state leaves out spin–orbit coupling, which is strong on Rh, and can change or remove the moments, and with them the order and any gap."]}}